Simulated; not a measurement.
{"formula": "La10In3Sn3", "space_group": "P-62m", "property": "relaxed structure and formation energy", "method": {"name": "r²SCAN", "program": "dft", "known_error": "On alloys and other crystals with few anions or none in our tests, it missed measured formation enthalpies by 0.05 eV per atom and volumes by 1.5% on average. Its competing phases and elements may have used any of our builds. Put on one zero, their energies agreed within 0.13 meV per atom in nine of ten, but about one magnetic run in fifty ended in another state."}, "notes": ["A learned potential took the relaxation's first steps, and DFT finished it. No distortion of lower symmetry was looked for, except any that an order of spins or orbitals brings, so the crystal may be unstable against one.", "The values with spin–orbit coupling rest on a further run, with no atom moved and the spins started along c. All the others leave it out.", "The hull is built from a list of measured and predicted phases of these elements, in the same method. Most of those were relaxed by a learned potential and then loosely by DFT, which in a few left the potential's cell as it was.", "The states at the Fermi level are averaged over about 0.1 eV.", "A label such as La1 counts that element's sites, in the structure's order.", "The formation energy is relative to double hcp La, tetragonal In and grey Sn.", "Our list of phases has no other structure of this formula, so none was compared.", "r²SCAN puts grey tin, the reference for Sn, about 0.1 eV per atom too far below white tin, the metal (against the real difference in Mehl et al., arXiv:2010.07168). So a metal's formation energy can be about 0.1 eV too high for each Sn atom, as our fit to measured intermetallics also finds, with a wide scatter. That changes its energy above the hull only where elemental Sn is a competing phase.", "r²SCAN can give a metal moments that are too large, or that the real one lacks, and can choose the wrong order."], "caution": "Some of these results are doubtful; see the notes after them.", "values": {"formation_energy_eV_per_atom": -0.657, "energy_above_hull_meV_per_atom": 38, "cohesive_energy_eV_per_atom": 4.17, "band_gap_eV": 0.0, "states_at_fermi_level_per_eV_per_atom": 0.67, "unenhanced_sommerfeld_coefficient_mJ_per_K2_per_mol_of_atoms": 1.59, "density_g_per_cm3": 6.21, "volume_Å3_per_atom": 34.9, "magnetic_order": "ferromagnetic", "kind_of_order_is_decided_in_this_method": false, "net_moment_μB_per_formula_unit": 4.33, "formation_energy_with_spin_orbit_eV_per_atom": -0.661, "band_gap_with_spin_orbit_eV": 0.0, "states_at_fermi_level_with_spin_orbit_per_eV_per_atom": 0.69, "dimensions_of_bonding": 3, "is_polar": false, "nearest_neighbours_Å": {"La–La": 3.22, "La–In": 3.27, "La–Sn": 3.28}, "neighbours": {"La1": "3 In (2 at 3.27 and 1 at 3.39 Å), 2 Sn at 3.65 Å and 4 La at 4.03 Å", "La2": "3 Sn (2 at 3.28 and 1 at 3.49 Å), 2 In at 3.68 Å and 10 La (4 at 4.01, 2 at 4.22 and 4 at 4.27 Å)", "La3": "8 La (1 at 3.22 and 7 at 3.70 to 4.03 Å), 3 Sn at 3.40 Å and 3 In at 3.53 Å", "In": "9 La at 3.27 to 3.68 Å", "Sn": "9 La at 3.28 to 3.65 Å"}, "lowest_mixture_of_other_formulas": [{"formula": "La3InSn", "space_group": "Fmm2", "share_of_atoms": 0.625, "formation_energy_eV_per_atom": -0.735, "structure_is_by_analogy": true}, {"formula": "La5InSn2", "space_group": "I4/mcm", "share_of_atoms": 0.25, "formation_energy_eV_per_atom": -0.744, "structure_is_by_analogy": true}, {"formula": "La3In", "space_group": "P6_3/mmc", "share_of_atoms": 0.125, "formation_energy_eV_per_atom": -0.392, "structure_is_by_analogy": true}], "energy_above_that_mixture_meV_per_atom": 38}, "structure": {"cell": {"a": 9.653, "c": 6.919}, "sites": [["La", "3f", 0.2668, 0, 0], ["La", "3g", 0.7475, 0, 0.5], ["La", "4h", "1/3", "2/3", 0.2674], ["In", "3f", 0.6183, 0, 0], ["Sn", "3g", 0.3858, 0, 0.5]], "relaxed_in": "r²SCAN", "before_relaxation": {"source": "a calculated one from the Alexandria database", "space_group": "P-62m", "cell": {"a": 9.615, "c": 6.764}, "sites": [["La", "3f", 0.2475, 0, 0], ["La", "3g", 0.7583, 0, 0.5], ["La", "4h", "1/3", "2/3", 0.2699], ["In", "3f", 0.6039, 0, 0], ["Sn", "3g", 0.3888, 0, 0.5]]}}, "notes_on_the_results": {"notes": ["The La₃In in the mixture lies 6 meV per atom below a measured form, which is in space group Pm-3m (COD 1538828).", "The magnetic order is undecided, since the lowest states are too close to rank with confidence."]}, "run_times": {"relaxation_and_ground_state": ["The learned potential PET-MAD, first guess at the structure, which DFT may not use (16 atoms): 11 s on 4 vCPUs (Intel Xeon).", "r²SCAN single point, 2 runs (16 atoms): 47 s (96 k-points, light settings) and 91 s (36 k-points, spin-polarised) on 4 vCPUs (Intel Xeon).", "r²SCAN single point, 9 runs (spin-polarised): from 27 s (16 atoms, 96 k-points, light settings) to 87 s (32 atoms, 48 k-points, light settings) on 16 vCPUs, summing to 8.4 min.", "r²SCAN relaxation (16 atoms, 96 k-points, spin-polarised, 8 steps): 74 s on 16 vCPUs (AMD EPYC).", "r²SCAN single point with band energies (16 atoms, 200 k-points, bands at 68 k-points, spin-polarised): 68 s on 16 vCPUs (AMD EPYC).", "r²SCAN single point with density of states (16 atoms, 45 k-points, 360-point k-mesh for the density of states, spin-polarised): 34 s on 16 vCPUs (AMD EPYC).", "r²SCAN+SOC single point with density of states (16 atoms, 45 k-points, 360-point k-mesh for the density of states): 2.7 min on 16 vCPUs (Intel Xeon).", "Together these used 3.9 vCPU-hours."]}}